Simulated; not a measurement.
{"formula": "NaLaIn2Br6", "space_group": "R3", "property": "refractive index and optical absorption", "method": {"name": "r²SCAN+rVV10 by independent particles, moved to HSE06's gap, without excitons, local fields, phonons or spin–orbit coupling", "program": "dft", "known_error": "In our tests on 54 crystals with direct gaps over 1.2 eV, it missed the refractive index measured below the gap by 3% on average, while Abbe numbers were about a quarter too high, and absorption near the edge was often only half the measured."}, "notes": ["r²SCAN+rVV10 misplaces the f levels of La, so the transitions from or to them are unreliable.", "The onsets rest on HSE06's gap, which is too narrow in such halides, and leave out excitons, which lower a real edge and so take back part of that error. In our tests on five, that gap lay from 1.5 eV under the measured edge of absorption to 0.3 above it.", "Coordinates of k are in the reciprocal axes of the conventional cell.", "The remaining notes are on the crystal's structure and ground state.", "The gap of a halide in r²SCAN+rVV10 is typically 25 to 35% too narrow, by our tests."], "caution": "Some of these results are doubtful; see the notes after them.", "structure": {"cell": {"a": 7.999, "c": 19.084}, "sites": [["Na", "3a", 0, 0, 0], ["La", "3a", 0, 0, 0.4955], ["In", "3a", 0, 0, 0.2738], ["In", "3a", 0, 0, 0.7797], ["Br", "9b", 0.0771, 0.72, 0.0653], ["Br", "9b", 0.0821, 0.3513, 0.57]], "relaxed_in": "r²SCAN+rVV10", "starting_structure": "a calculated one from the Alexandria database"}, "values": {"refractive_index_at_long_wavelengths": 1.97, "electronic_permittivity": 3.87, "refractive_index_at_589_nm": 2.04, "refractive_index_at_589_nm_by_polarisation": {"across c": 2.05, "along c": 2.02}, "birefringence_at_long_wavelengths": 0.032, "birefringence_at_589_nm": 0.036, "abbe_number": 17, "onset_of_direct_absorption_at_1_per_μm_eV": 4.09, "onset_above_band_gap_eV": 0.03, "onset_of_direct_absorption_at_10_per_μm_eV": 4.27, "direct_absorption_at_589_nm_per_μm": 0, "efficiency_of_an_ideal_solar_cell_0.5_μm_thick_by_direct_absorption_percent": 0.0}, "ground_state": {"method": "r²SCAN+rVV10", "program": "dft", "energy_above_hull_meV_per_atom": 68, "magnetic_order": "none"}, "notes_on_the_results": {"notes": ["Every transition is moved up by 0.66 eV, which makes the least direct gap 4.09 eV, as in HSE06. The band gap in HSE06 is 4.06 eV, and without phonons nothing is absorbed between the two.", "The transition across r²SCAN+rVV10's least direct gap, at a point near k = (0, 0, 1.29), is weak: its Kane energy 2|p|²/m is 0.27 eV, as a mean over polarisations (0.00 across c and 0.80 along c). The first transition at that point whose mean Kane energy is 1 eV or more lies 1.59 eV higher.", "The polarisations' onsets lie close together: their spread, from where one reaches 1 per μm to where all do, is 0.05 eV.", "Up to 11 eV, the mean ε₂, smoothed by 0.1 eV, has peaks of 4.0 at 4.8 eV, 7.9 at 6.1 eV and 4.6 at 8.4 eV.", "Spin–orbit coupling, which is left out, narrows the band gap by 0.08 eV, and may move the onsets by as much."]}, "run_times": {"this_property": ["HSE06 single point with band energies (10 atoms, 16 k-points, bands at 4 k-points): 14 s on 16 vCPUs (AMD EPYC).", "r²SCAN+rVV10 single point with independent-particle optics (10 atoms, 4×4×4 k-mesh, 117 bands, k·p interpolation between the k-points): 77 s on 4 vCPUs (Intel Xeon).", "r²SCAN+rVV10 single point with independent-particle optics (10 atoms, 4×4×4 k-mesh, 1 k-point for the optics, 37 empty bands): 65 s on 4 vCPUs (Intel Xeon).", "Together these used 13 vCPU-minutes."]}}